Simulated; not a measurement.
{"formula": "CrSiF6·4H2O", "space_group": "P2_1/c", "property": "refractive index and optical absorption", "method": {"name": "r²SCAN+U+rVV10 by independent particles, moved to HSE06's gap, without excitons, local fields, phonons or spin–orbit coupling", "program": "dft", "known_error": "We have no test on magnets, and in our tests on 54 other crystals with direct gaps over 1.2 eV, it missed the refractive index measured below the gap by 3% on average."}, "notes": ["In a magnet one shift for all transitions is crude, and those within an ion's own shell, which colour many such crystals, are missing. Local fields would lower the index and the absorption most for light polarised perpendicular to its chains.", "The onsets share the error of HSE06's gap. In our tests on 44 magnetic insulators of 3d metals, HSE06 missed the measured gap, mostly an edge of absorption, by 0.7 eV on average, and was usually too wide.", "Coordinates of k are in the reciprocal axes of the conventional cell.", "The remaining notes are on the crystal's structure and ground state.", "In our tests on five chlorides and bromides, the gap in r²SCAN with a U was up to 1.5 eV too narrow. We have tested no fluoride, whose gap may be several eV too narrow.", "r²SCAN+U+rVV10 can choose the wrong magnetic order, or give one to a crystal that really has none."], "caution": "Some of these results are doubtful; see the notes after them.", "structure": {"cell": {"a": 5.179, "b": 9.613, "c": 7.346, "beta": 105.05}, "sites": [["Cr", "2a", 0, 0, 0], ["H", "4e", 0.2173, 0.15, 0.778], ["H", "4e", 0.2132, 0.241, 0.9524], ["H", "4e", 0.25, 0.7275, 0.4436], ["H", "4e", 0.2542, 0.6273, 0.2773], ["Si", "2d", 0.5, 0, 0.5], ["O", "4e", 0.1156, 0.168, 0.8706], ["O", "4e", 0.2561, 0.6295, 0.4105], ["F", "4e", 0.2509, 0.6038, 0.0361], ["F", "4e", 0.301, 0.056, 0.2958], ["F", "4e", 0.3916, 0.1343, 0.6138]], "relaxed_in": "r²SCAN+U+rVV10 (U = 1 eV on Cr)", "starting_structure": "a calculated one from the Materials Project"}, "values": {"refractive_index_at_long_wavelengths": 1.43, "electronic_permittivity": 2.04, "refractive_index_at_589_nm": 1.44, "refractive_index_at_589_nm_by_polarisation": {"at 30° from a": 1.41, "along b": 1.44, "at 15° from c": 1.45}, "birefringence_at_long_wavelengths": 0.044, "birefringence_at_589_nm": 0.044, "abbe_number": 100, "onset_of_direct_absorption_at_1_per_μm_eV": 4.62, "onset_above_band_gap_eV": 0.05, "onset_of_direct_absorption_at_10_per_μm_eV": 8.76, "direct_absorption_at_589_nm_per_μm": 0, "efficiency_of_an_ideal_solar_cell_0.5_μm_thick_by_direct_absorption_percent": 0.0}, "ground_state": {"method": "r²SCAN+U+rVV10", "program": "dft", "energy_above_hull_meV_per_atom": 9, "magnetic_order": "ferromagnetic", "kind_of_order_is_decided_in_this_method": false}, "notes_on_the_results": {"notes": ["Every transition is moved up by 1.89 eV, which makes the least direct gap 4.57 eV, as in HSE06. That is also its band gap, to within 0.02 eV.", "The transition across r²SCAN+U+rVV10's least direct gap, at the zone-boundary point k = (0.5, 0, 0), is forbidden or nearly so: its Kane energy 2|p|²/m is under 0.01 eV. No transition at that point up to 3.0 eV higher has a mean Kane energy of 1 eV.", "Some polarisation reaches 1 per μm at 4.59 eV, but from 4.66 to 5.62 eV none does, and only at 8.69 eV do they all. The first polarisation lies nearly perpendicular to the ab plane and the last at 28° from a, 68° apart. In between, the strongest absorption falls back to 0.00 per μm, at 4.82 eV.", "Up to 12 eV, the mean ε₂, smoothed, has a peak of 1.2 at 11.2 eV.", "A weaker band lies below the main absorption, and the onset at 1 per μm may be either's.", "The remaining notes are on the crystal's structure and ground state.", "The magnetic order is undecided, since the lowest states are too close to rank with confidence."]}, "run_times": {"this_property": ["HSE06 single point with band energies (40 atoms, 24 k-points, bands at 5 k-points, spin-polarised): 67 s on 16 vCPUs (AMD EPYC).", "r²SCAN+U+rVV10 single point with independent-particle optics, 2 runs (40 atoms, 120 k-points, spin-polarised): 54 s (1 k-point for the optics, 65 empty bands) and 19 min (101 empty bands) on 16 vCPUs (AMD EPYC).", "Together these used 5.5 vCPU-hours."]}}